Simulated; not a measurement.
{"formula": "Cu3(PO4)F3", "space_group": "R3", "property": "relaxed structure and formation energy", "method": {"name": "r²SCAN+U (U = 3 eV on Cu)", "program": "dft", "known_error": "On oxides, oxysalts and halides of mono- and divalent Cu in our tests, each left out of the fit of its elements' energies, it missed measured formation enthalpies by 0.02 eV per atom on average. Its competing phases and elements may have used any of our builds. Put on one zero, their energies agreed within 0.13 meV per atom in nine of ten, but about one magnetic run in fifty ended in another state."}, "notes": ["A learned potential took the relaxation's first steps, and DFT finished it. No distortion of lower symmetry was looked for, except any that an order of spins or orbitals brings, so the crystal may be unstable against one.", "The hull is built from a list of measured and predicted phases of these elements, in the same method. Most of those were relaxed by a learned potential and then loosely by DFT, which in a few left the potential's cell as it was.", "The energies of the metals with a U, and of O₂, F₂ and Cl₂, each have a shift that is fitted to measured formation enthalpies.", "A label such as O1 counts that element's sites, in the structure's order.", "The formation energy is relative to Cu's fitted energy, black P (measured enthalpies usually start from red P or else from white P, which lies higher), O₂'s fitted energy and F₂'s fitted energy.", "Our list of phases has no other structure of this formula, so none was compared.", "Its gap is called direct or indirect in the zone of the magnetic cell, which is twice as large as the crystal's primitive cell and folds its bands.", "In our tests on ten oxides and oxychlorides of divalent Cu, the gap in r²SCAN with a U missed measured ones by 0.4 eV on average, and was from 1.0 too narrow to 0.4 too wide.", "r²SCAN+U can choose the wrong magnetic order, or give one to a crystal that really has none."], "caution": "Some of these results are doubtful; see the notes after them.", "structure": {"cell": {"a": 11.062, "c": 4.487}, "sites": [["Cu", "9b", 0.0319, 0.1866, 0], ["P", "3a", 0, 0, 0.5499], ["O", "3a", 0, 0, 0.1951], ["O", "9b", 0.0409, 0.8936, 0.6592], ["F", "9b", 0.1319, 0.3834, 0.9506]], "relaxed_in": "r²SCAN+U (U = 3 eV on Cu)", "before_relaxation": {"source": "a calculated one from the Open Quantum Materials Database", "space_group": "R3", "cell": {"a": 10.739, "c": 4.439}, "sites": [["Cu", "9b", 0.0459, 0.1902, 0], ["P", "3a", 0, 0, 0.5436], ["O", "3a", 0, 0, 0.1803], ["O", "9b", 0.0306, 0.8802, 0.6465], ["F", "9b", 0.1333, 0.3875, 0.937]]}}, "values": {"formation_energy_eV_per_atom": -1.684, "energy_above_hull_meV_per_atom": 140, "band_gap_eV": 2.34, "gap_is_direct": true, "least_direct_gap_eV": 2.34, "density_g_per_cm3": 3.59, "volume_Å3_per_atom": 14.41, "magnetic_order": "antiferromagnetic", "kind_of_order_is_decided_in_this_method": true, "net_moment_μB_per_formula_unit": 0.0, "dimensions_of_bonding": 3, "is_polar": true, "nearest_neighbours_Å": {"P–O": 1.54, "Cu–F": 1.85}, "neighbours": {"Cu": "2 F at 1.85 and 1.90 Å and 2 O at 1.89 and 2.10 Å [CuF₂O₂, with angles of 89 to 166°; 1 more O at 2.76 Å]", "P": "4 O (3 at 1.54 and 1 at 1.59 Å)", "O1": "1 P at 1.59 Å and 3 Cu at 2.10 Å", "O2": "1 P at 1.54 Å and 1 Cu at 1.89 Å (P–O–Cu 108°)", "F": "2 Cu at 1.85 and 1.90 Å (137° apart)"}, "shortest_distances_of_other_pairs_Å": {"Cu–Cu": 3.31}, "lowest_mixture_of_other_formulas": [{"formula": "Cu2(PO4)F", "space_group": "C2/c", "share_of_atoms": 0.727, "formation_energy_eV_per_atom": -1.803, "structure_is_from": "the Materials Project"}, {"formula": "CuF2", "space_group": "P2_1/c", "share_of_atoms": 0.273, "formation_energy_eV_per_atom": -1.878, "structure_is_from": "the Materials Project"}], "energy_above_that_mixture_meV_per_atom": 140}, "notes_on_the_results": {"notes": ["Through its 2 O and 2 F, Cu shares corners with 4 Cu (Cu–O/F–Cu 104 to 137°) and 2 P. Through its 4 O, P shares corners with 6 Cu.", "Occupations of the d shells' natural orbitals, out of 1 for each spin, with U = 3 eV on Cu: Cu, majority 1.00 × 2, 0.99 × 2, 0.98 and minority 1.00 × 2, 0.99 × 2, 0.27.", "The electrons with a U may settle in several states, and this is the lowest that a search found in this cell."]}, "run_times": {"relaxation_and_ground_state": ["The learned potential PET-MAD, first guess at the structure, which DFT may not use (11 atoms): 12 s on 4 vCPUs (AMD EPYC).", "r²SCAN+U single point, 15 runs: from 8 s (11 atoms, 54 k-points, light settings) to 29 s (22 atoms, 20 k-points, spin-polarised, light settings) on 4 vCPUs (AMD EPYC), summing to 4.7 min.", "r²SCAN+U single point, 2 runs (spin-polarised): 12 s (11 atoms, 320 k-points) and 22 s (22 atoms, 160 k-points) on 16 vCPUs (AMD EPYC).", "r²SCAN+U search for the lowest filling of the orbitals, 2 runs (spin-polarised, light settings): 13 s (22 atoms, 2×2×2 k-mesh) and 53 s (11 atoms, 20 k-points) on 4 vCPUs (AMD EPYC).", "r²SCAN+U relaxation, 2 runs (spin-polarised): 13 s (11 atoms, 80 k-points, 8 steps) and 18 s (22 atoms, 28 k-points, 6 steps) on 16 vCPUs (AMD EPYC).", "r²SCAN+U single point with band energies, 3 runs (22 atoms, 160 k-points, spin-polarised): from 31 s (bands at 46 k-points) to 37 s (bands at 27 k-points) on 16 vCPUs (AMD EPYC), summing to 1.7 min.", "Together these used 69 vCPU-minutes."]}}